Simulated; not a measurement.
{"material": "amorphous SiO₂/largely crystalline HfO₂ with an oxide layer of 75% Sr and 25% Sn", "family": "dipole layers between amorphous silica and largely crystalline hafnia", "design": {"dopant": "Sr", "codopant": "Sn", "share": 25}, "added_cations_1e14_per_cm2": {"Sn": 1.81, "Sr": 5.44}, "method": "Learned potentials made this structure. NEP89 quenched the two films, and PET-MAD relaxed them, and then, with every mass set to 25 u, melted the middle of the stack at 5000 K, held it at 3200 K for 4.5 ps, cooled it to 1400 K in 9 ps and then to 100 K, and relaxed it. r²SCAN at 500 eV (PAW, Γ point, dipole correction) then relaxed it for up to 12 steps, towards 0.12 eV/Å. Atoms tagged 0 stayed where the potentials put them, and those tagged 2 moved as one body. The undoped stacks' and crystalline oxides' values were calculated beforehand in the DFT code, with the same PAW files. A threshold shift is the vacuum step of a blank, which is the same stack with a layer of HfO₂, less this stack's.", "check_against_measurements": "This method missed its check: for six elements, differences between mean shifts were 0.32 V off, where 0.25 was allowed and predicting no change gives 0.44. That supports a large change's direction, and not its size. The other quantities are unchecked. No measured shift was compared for Sn. Measured with Sr alone, in other stacks: the most negative of five caps of unknown dose (Kirsch et al., Applied Physics Letters, 2008), whose shifts were 0.25 to 0.6 V in size (Sivasubramani et al., VLSI Symposium 2007).", "limits": "There is no silicon channel, gate metal or fixed charge, and the layer was put at the interface by hand. The potentials have no explicit long-range electrostatics. PET-MAD's energies favour large dipoles more than r²SCAN's do, so it probably exaggerates differences between layers. The slab's free faces can set its gap. The melt's height is fixed by an assumed volume for each oxide, which the added thickness mostly repeats.", "note": "This is one small glass. Its step scatters from glass to glass by 0.6 to 1.2 V, depending on the layer, so only the mean of many is a prediction. A state's shares are as the DFT code divides it among the atoms, and another division would give other shares.", "zero_of_the_shifts": "The blank only adds HfO₂ to HfO₂, which should shift nothing, yet its vacuum step lies 0.26 ± 0.05 V from that of the stack with no layer, for an unknown cause. So the zero of these shifts is unsure by about that much, and those from the blank were mostly more negative than the measured ones.", "threshold_shift_of_all_cells_V": {"mean": -0.89, "standard_error": 0.088, "cells": 121, "mean_from_the_stack_with_no_layer": -0.623}, "r2SCAN": {"vacuum_step_hafnia_less_silica_eV": -1.792, "slab_gap_eV": 2.701, "highest_filled_state_shares": {"Si": 0.0, "O": 0.93, "Hf": 0.0, "Sr": 0.07, "Sn": 0.0}, "lowest_empty_state_shares": {"Si": 0.01, "O": 0.58, "Hf": 0.11, "Sr": 0.04, "Sn": 0.25}, "threshold_shift_V": 0.165, "largest_force_left_eV_per_angstrom": 0.106, "dopants": {"Sn": {"effective_coordination_number": 4.89, "oxygen_bond_angstrom": 2.03, "share_of_its_oxygens_on_Si": 0.25, "share_of_its_oxygens_on_Hf": 0.62}, "Sr": {"effective_coordination_number": 4.98, "oxygen_bond_angstrom": 2.578, "share_of_its_oxygens_on_Si": 0.58, "share_of_its_oxygens_on_Hf": 0.46}}, "Si_O_Si_bridges": 43, "oxygens_on_one_Si": 11, "O_O_bonds": 0}, "structure_from_the_learned_potentials": {"cell_angstrom": [10.5, 10.5, 29.0], "elements": "Si Si O O Si O O Si O Si Si Si O O O O Si Si O O O O Si O O O O O Si O Si O O O O O Si O Si O Si O O O O O O O O O Si O Si Si Si Si O Si O O O O O Si Si O O O O O O Si O O O O O O Hf O O O O O Hf O O Hf O Hf O O Hf O O O Hf Hf O Hf Hf O O Hf O O O O Hf Hf O Hf Hf Hf O O O O Hf O O O O O O O Hf O Hf Hf O O Hf O O O O Hf Hf Hf O Hf O O Sr O O Sr O Sn Sr O Sn O O O Sr Sr O Sr O O", "tags": "100111101110010111010010101001011010100111000111111010001110000100111010112212212112222221111121121222211212222121211112221111112122212121211122111111111111111111", "positions_angstrom": [[4.17, 3.523, 16.44], [10.06, 7.42, 6.22], [2.42, 7.739, 7.358], [3.704, 7.922, 9.683], [7.313, 9.589, 12.018], [0.658, 3.403, 9.376], [6.531, 4.524, 10.549], [6.4, 3.985, 6.766], [6.398, 8.313, 11.6], [1.923, 1.109, 11.974], [9.206, 5.893, 13.951], [7.18, 6.887, 5.914], [9.618, 8.591, 7.272], [3.299, 1.737, 12.628], [2.889, 2.609, 8.282], [0.458, 9.676, 9.797], [0.06, 3.4, 10.872], [7.214, 5.326, 9.307], [6.654, 5.325, 5.824], [0.32, 4.997, 11.274], [2.307, 5.9, 5.563], [6.117, 7.909, 5.183], [5.029, 4.953, 11.028], [0.992, 3.598, 6.757], [4.044, 4.397, 9.895], [8.722, 7.001, 5.354], [10.299, 7.496, 10.648], [6.251, 1.048, 8.33], [8.091, 9.01, 7.637], [3.356, 7.072, 14.44], [3.432, 8.661, 8.209], [2.286, 0.88, 10.394], [5.84, 1.873, 13.214], [0.709, 1.144, 8.204], [9.021, 3.087, 10.94], [4.889, 4.062, 7.336], [9.608, 6.048, 11.016], [2.571, 5.163, 8.037], [4.986, 8.916, 5.808], [1.556, 10.215, 12.633], [1.565, 0.172, 9.153], [8.939, 9.362, 11.746], [0.806, 8.001, 5.316], [0.138, 6.085, 6.981], [6.625, 2.439, 6.185], [5.651, 4.181, 16.808], [5.024, 1.711, 10.618], [8.778, 6.23, 12.382], [7.098, 0.417, 11.045], [8.701, 5.782, 9.707], [5.36, 7.804, 10.32], [2.778, 10.134, 8.201], [9.604, 8.953, 10.3], [1.266, 2.675, 8.091], [3.678, 4.028, 8.403], [6.469, 0.862, 6.706], [4.754, 6.504, 11.437], [4.718, 2.311, 12.118], [4.382, 2.07, 15.773], [7.447, 4.266, 7.966], [7.717, 10.283, 6.649], [4.834, 8.659, 7.414], [3.55, 8.438, 5.122], [5.925, 0.536, 9.88], [1.484, 5.181, 6.811], [7.299, 7.582, 7.399], [0.81, 2.352, 11.941], [8.347, 9.186, 9.255], [7.11, 10.031, 13.581], [5.354, 0.035, 5.781], [5.424, 9.509, 9.742], [2.321, 7.546, 5.744], [0.191, 9.429, 18.073], [7.902, 0.796, 20.088], [3.698, 4.352, 23.827], [6.144, 7.846, 23.875], [2.985, 9.16, 17.908], [6.463, 6.094, 22.063], [7.58, 0.846, 22.343], [5.084, 4.555, 19.705], [3.742, 6.091, 21.867], [10.341, 4.386, 19.943], [7.805, 7.858, 20.178], [8.997, 9.594, 21.866], [7.581, 4.345, 22.349], [8.951, 7.846, 23.824], [3.697, 0.847, 23.818], [2.332, 7.843, 22.345], [6.139, 0.842, 23.868], [9.518, 2.475, 19.774], [5.624, 2.219, 18.885], [0.393, 2.619, 18.211], [1.232, 7.786, 18.445], [8.025, 9.445, 18.048], [8.945, 0.848, 23.819], [8.331, 6.899, 14.871], [1.236, 4.45, 18.372], [10.245, 6.094, 23.452], [0.001, 6.15, 18.179], [2.332, 4.345, 22.349], [4.997, 9.592, 23.446], [6.462, 2.596, 22.061], [1.217, 9.595, 22.065], [5.516, 0.692, 14.82], [3.207, 3.255, 17.803], [6.142, 4.341, 23.878], [2.652, 6.082, 18.231], [8.991, 2.599, 21.867], [4.994, 6.093, 23.454], [2.329, 0.846, 22.347], [3.742, 2.602, 21.868], [9.146, 6.106, 19.749], [7.583, 7.844, 22.348], [3.883, 2.72, 19.714], [1.213, 6.094, 22.058], [6.91, 0.72, 16.209], [7.524, 6.047, 18.285], [2.547, 7.887, 20.19], [6.95, 0.804, 18.245], [8.949, 4.352, 23.824], [3.745, 9.592, 21.862], [1.212, 2.595, 22.057], [3.106, 0.86, 19.993], [10.355, 7.807, 20.049], [10.452, 0.766, 20.095], [2.548, 4.285, 20.19], [9.411, 9.608, 19.717], [5.572, 9.902, 18.728], [10.244, 9.593, 23.454], [3.804, 6.084, 19.816], [0.894, 7.842, 23.874], [0.888, 0.846, 23.876], [4.994, 2.594, 23.454], [8.116, 2.651, 18.163], [0.892, 4.342, 23.875], [7.837, 4.346, 20.256], [3.701, 7.845, 23.817], [3.883, 9.481, 19.69], [10.243, 2.595, 23.452], [6.634, 7.954, 18.432], [8.789, 4.337, 14.213], [6.702, 4.135, 18.583], [6.468, 9.593, 22.055], [8.991, 6.096, 21.866], [8.861, 9.44, 15.464], [5.453, 7.603, 16.728], [4.74, 3.952, 12.282], [1.451, 0.741, 16.973], [5.066, 7.625, 19.659], [3.642, 8.269, 16.111], [2.078, 7.964, 12.181], [4.113, 9.864, 15.098], [1.88, 5.853, 15.276], [1.68, 7.621, 16.334], [6.197, 6.679, 9.366], [0.975, 4.465, 16.344], [9.487, 3.046, 16.098], [5.947, 5.941, 14.827], [10.101, 0.918, 15.522], [8.399, 2.115, 12.833], [0.374, 6.234, 13.989], [3.556, 4.642, 15.445]]}, "structure_after_r2SCAN": {"cell_angstrom": [10.5, 10.5, 29.0], "elements": "Si Si O O Si O O Si O Si Si Si O O O O Si Si O O O O Si O O O O O Si O Si O O O O O Si O Si O Si O O O O O O O O O Si O Si Si Si Si O Si O O O O O Si Si O O O O O O Si O O O O O O Hf O O O O O Hf O O Hf O Hf O O Hf O O O Hf Hf O Hf Hf O O Hf O O O O Hf Hf O Hf Hf Hf O O O O Hf O O O O O O O Hf O Hf Hf O O Hf O O O O Hf Hf Hf O Hf O O Sr O O Sr O Sn Sr O Sn O O O Sr Sr O Sr O O", "tags": "100111101110010111010010101001011010100111000111111010001110000100111010112212212112222221111121121222211212222121211112221111112122212121211122111111111111111111", "positions_angstrom": [[3.898, 3.182, 16.08], [10.06, 7.42, 6.22], [2.42, 7.739, 7.358], [3.671, 7.867, 9.657], [7.286, 9.499, 11.872], [0.673, 3.404, 9.378], [6.532, 4.523, 10.521], [6.4, 3.985, 6.766], [6.503, 8.189, 11.376], [1.918, 1.113, 11.964], [8.892, 5.751, 13.801], [7.18, 6.887, 5.914], [9.618, 8.591, 7.272], [3.311, 1.733, 12.595], [2.889, 2.609, 8.282], [0.492, 9.617, 9.779], [0.029, 3.365, 10.854], [7.187, 5.319, 9.263], [6.654, 5.325, 5.824], [0.224, 4.969, 11.244], [2.307, 5.9, 5.563], [6.117, 7.909, 5.183], [5.034, 4.942, 11.0], [0.992, 3.598, 6.757], [4.016, 4.372, 9.91], [8.722, 7.001, 5.354], [10.254, 7.471, 10.66], [6.251, 1.048, 8.33], [8.091, 9.01, 7.637], [3.107, 6.745, 14.069], [3.432, 8.661, 8.209], [2.27, 0.864, 10.388], [5.837, 1.808, 13.151], [0.709, 1.144, 8.204], [9.019, 2.952, 10.897], [4.889, 4.062, 7.336], [9.528, 6.021, 10.958], [2.571, 5.163, 8.037], [4.986, 8.916, 5.808], [1.551, 10.229, 12.641], [1.561, 0.166, 9.141], [8.941, 9.392, 11.717], [0.806, 8.001, 5.316], [0.138, 6.085, 6.981], [6.625, 2.439, 6.185], [5.385, 3.82, 16.447], [5.011, 1.741, 10.577], [8.554, 6.14, 12.224], [7.065, 0.364, 10.968], [8.675, 5.808, 9.605], [5.33, 7.741, 10.242], [2.778, 10.134, 8.201], [9.613, 8.939, 10.282], [1.266, 2.675, 8.091], [3.678, 4.028, 8.403], [6.469, 0.862, 6.706], [4.75, 6.492, 11.402], [4.729, 2.315, 12.086], [4.066, 1.69, 15.496], [7.447, 4.266, 7.966], [7.717, 10.283, 6.649], [4.834, 8.659, 7.414], [3.55, 8.438, 5.122], [5.865, 0.533, 9.851], [1.484, 5.181, 6.811], [7.299, 7.582, 7.399], [0.842, 2.378, 11.934], [8.35, 9.184, 9.25], [6.939, 9.861, 13.411], [5.354, 0.035, 5.781], [5.286, 9.526, 9.765], [2.321, 7.546, 5.744], [-0.077, 9.12, 17.614], [7.67, 0.466, 19.739], [3.47, 4.018, 23.435], [5.916, 7.512, 23.483], [2.739, 8.861, 17.505], [6.235, 5.76, 21.671], [7.352, 0.512, 21.951], [4.821, 4.234, 19.33], [3.515, 5.757, 21.475], [10.098, 4.067, 19.556], [7.561, 7.514, 19.792], [8.769, 9.26, 21.474], [7.353, 4.011, 21.957], [8.723, 7.512, 23.432], [3.469, 0.513, 23.426], [2.104, 7.509, 21.952], [5.911, 0.508, 23.476], [9.279, 2.151, 19.388], [5.359, 1.892, 18.556], [0.14, 2.294, 17.822], [0.976, 7.482, 18.024], [7.762, 9.128, 17.697], [8.717, 0.514, 23.427], [8.024, 6.777, 14.696], [0.996, 4.129, 17.993], [10.017, 5.76, 23.06], [-0.255, 5.828, 17.777], [2.104, 4.011, 21.957], [4.769, 9.258, 23.054], [6.234, 2.262, 21.668], [0.989, 9.261, 21.673], [5.331, 0.413, 14.533], [2.937, 2.954, 17.448], [5.914, 4.007, 23.486], [2.402, 5.763, 17.832], [8.763, 2.265, 21.474], [4.766, 5.759, 23.062], [2.101, 0.512, 21.955], [3.514, 2.268, 21.476], [8.897, 5.78, 19.346], [7.356, 7.51, 21.956], [3.612, 2.39, 19.333], [0.985, 5.76, 21.666], [6.665, 0.436, 15.936], [7.266, 5.705, 17.901], [2.288, 7.56, 19.791], [6.682, 0.482, 17.936], [8.721, 4.018, 23.432], [3.517, 9.258, 21.47], [0.984, 2.261, 21.665], [2.85, 0.53, 19.63], [10.113, 7.494, 19.633], [10.214, 0.434, 19.69], [2.291, 3.97, 19.81], [9.174, 9.283, 19.317], [5.317, 9.57, 18.378], [10.016, 9.26, 23.062], [3.546, 5.766, 19.424], [0.666, 7.508, 23.482], [0.66, 0.512, 23.484], [4.766, 2.261, 23.061], [7.852, 2.323, 17.823], [0.664, 4.008, 23.483], [7.596, 4.019, 19.873], [3.473, 7.511, 23.425], [3.616, 9.154, 19.293], [10.015, 2.261, 23.059], [6.373, 7.621, 18.054], [8.346, 4.23, 14.045], [6.429, 3.807, 18.224], [6.24, 9.259, 21.663], [8.763, 5.762, 21.474], [8.649, 9.18, 15.229], [5.18, 7.239, 16.394], [4.78, 3.96, 12.284], [1.186, 0.491, 16.43], [4.812, 7.295, 19.278], [3.421, 7.944, 15.727], [2.157, 7.978, 11.967], [3.995, 9.474, 14.668], [1.649, 5.53, 14.922], [1.46, 7.309, 15.952], [6.096, 6.605, 9.248], [0.756, 4.124, 15.974], [9.187, 2.859, 15.816], [5.743, 5.534, 14.466], [9.775, 0.78, 15.038], [8.424, 1.831, 12.755], [0.041, 5.984, 13.85], [3.302, 4.289, 15.064]]}, "run_times": ["melt and quench of 2 cells with the learned potential PET-MAD, 64 runs (162 atoms): 2,131 to 4,715 s each on 4 vCPUs (AMD EPYC, Intel Xeon).", "r²SCAN relaxation, 127 runs (162 atoms): 116 to 2,075 s each on 16 vCPUs (AMD EPYC, Intel Xeon).", "HSE06 single point, 3 runs (162 atoms): 518 to 958 s each on 16 vCPUs (AMD EPYC)."]}